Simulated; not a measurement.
{"formula": "K2Dy2PaS6", "space_group": "C2/m", "property": "band gap", "method": {"name": "HSE06, without phonons or spin–orbit coupling", "program": "our DFT code", "known_error": "We have no test on such magnets, and in our tests on four magnetic dioxides of actinides HSE06 missed the measured gap by 0.3 eV on average."}, "notes": ["The least direct gap is taken within one spin.", "Real 4f levels can lie within the gap, and absorb light below it.", "HSE06 with spin–orbit coupling isn't set up here for magnets.", "Spin–orbit coupling, which is left out, splits a partly filled f shell, and may change this gap markedly.", "Coordinates of k are in the reciprocal axes of the conventional cell.", "The remaining notes are on the crystal's structure and ground state.", "Few compounds of Pa have been made, so a missing competing phase is likelier than usual.", "Dy is calculated as trivalent, with its 4f electrons held in the core, so their moment and levels are left out. Its PAW file is pslibrary's, regenerated with an added f projector that was set by agreement with VASP.", "A partly filled 5f shell has several states in r²SCAN, and a calculation can end in one that is up to 0.1 eV per atom above the lowest, with another gap and another ranking of the magnetic orders.", "r²SCAN puts the filled 5f levels of protactinium too high and the empty ones too low, so the real gap may be much wider than r²SCAN's.", "The ground state's values with spin–orbit coupling are our DFT code's without it, plus the changes that VASP finds in r²SCAN, since our DFT code can't add it with our PAW files that hold 4f electrons in the core.", "r²SCAN+rVV10 can choose the wrong magnetic order, or give one to a crystal that really has none."], "caution": "The crystal's structure or ground state is in some doubt; see the notes after the results.", "structure": {"cell": {"a": 6.946, "b": 12.031, "c": 7.736, "beta": 107.53}, "sites": [["K", "4g", 0, 0.1681, 0], ["Dy", "4h", 0, 0.334, 0.5], ["Pa", "2c", 0, 0, 0.5], ["S", "4i", 0.2639, 0, 0.3001], ["S", "8j", 0.232, 0.1671, 0.6995]], "relaxed_in": "r²SCAN+rVV10", "starting_structure": "a calculated one from the Alexandria database"}, "values": {"band_gap_eV": 1.94, "gap_type": "indirect, but nearly direct", "valence_top_at": "zone-boundary point k = (0, 1, 0)", "conduction_bottom_at": "zone-boundary point k = (0.5, 0.5, −0.5)", "least_direct_gap_eV": 1.95, "least_direct_gap_at": "zone-boundary point k = (0, 1, 0)", "band_gap_with_spin_orbit_eV": null}, "ground_state": {"method": "r²SCAN+rVV10", "program": "our DFT code", "energy_above_hull_meV_per_atom": 26, "band_gap_eV": 0.64, "band_gap_with_spin_orbit_eV": 0.56, "magnetic_order_without_4f_moments": "ferromagnetic", "kind_of_order_is_decided_in_this_method": false}, "notes_on_the_results": {"notes": ["Both edges belong to the majority spin.", "The remaining notes are on the crystal's structure and ground state.", "The ground state's moments on protactinium are the spins alone, without the orbital moments that spin–orbit coupling brings. The real moments on protactinium, and their order, may be quite different, or they may vanish.", "The magnetic order is undecided, since the lowest states are too close to rank with confidence."]}, "run_times": {"this_property": ["Our DFT code, HSE06 single point with band energies, 2 runs (11 atoms, 3×3×3 k-mesh, bands at 5 k-points, spin-polarised): 3.6 to 5.0 min each on 16 vCPUs (Intel Xeon).", "Our DFT code, PBEsol+U single point, 2 runs (11 atoms, 12 k-points, spin-polarised): 13 to 23 s each on 4 vCPUs (Intel Xeon).", "Our DFT code, PBEsol+U search for the lowest filling of the orbitals (11 atoms, 12 k-points, spin-polarised, light settings): 17 s on 4 vCPUs (Intel Xeon).", "Together these used 2.4 vCPU-hours."]}}